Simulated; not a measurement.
{"formula": "Ca2TeAt2", "space_group": "P-3m1", "property": "electric field gradients and quadrupole couplings", "method": {"name": "r²SCAN+rVV10", "program": "dft", "known_error": "In our tests on 74 crystals, 83 quadrupole couplings of various elements lay typically 10% from the measured ones, and within 25% four times in five, though small ones can be far off."}, "notes": ["The gradients are for atoms at rest. Vzz is the tensor's principal value of largest size. A coupling is the size of eQVzz/h, for the isotope's tabulated quadrupole moment Q (Stone, IAEA, INDC(NDS)-0833, 2021).", "Spin–orbit coupling is left out, which can move the gradients at and beside Te and At. In our tests it moved some heavy elements' by next to nothing, and Bi's in Bi₂Se₃ by over half.", "We haven't compared a gradient at At with measurement, so the known error doesn't cover it.", "The remaining notes are on the crystal's structure and ground state.", "Nearly all the compounds of At from which the hull is built are copies of like elements' compounds, so a missing competing phase is likelier than usual.", "Spin–orbit coupling, left out unless a result names it, is strong in At. In our r²SCAN tests it raised four astatides' formation energies by 0.2 eV per At atom, lowered KAtF₄'s by as much, and narrowed the astatides' gaps by up to 0.9 eV.", "The gap in r²SCAN+rVV10 is typically 20 to 30% too narrow, by our tests.", "With spin–orbit coupling a gap in r²SCAN+rVV10 is usually too narrow, so it needn't be nearer the real one than the gap without."], "values": {"sites": {"Ca": {"Vzz_1e21_V_per_m2": -0.008, "asymmetry": 0.03, "Vzz_axis": "along c", "isotope": "43Ca", "quadrupole_coupling_size_MHz": 0.0076, "highest_NQR_line_MHz": 0.0016}, "Te": {"Vzz_1e21_V_per_m2": -1.19, "asymmetry": 0.0}, "At": {"Vzz_1e21_V_per_m2": 4.0, "asymmetry": 0.0}}}, "structure": {"cell": {"a": 4.516, "c": 10.926}, "sites": [["Ca", "2d", "1/3", "2/3", 0.1671], ["Te", "1a", 0, 0, 0], ["At", "2d", "1/3", "2/3", 0.6603]], "relaxed_in": "r²SCAN+rVV10", "starting_structure": "a guess, made by putting other elements into another crystal's structure, with its cell estimated from like compounds, by learned potentials and a fit to DFT's volumes"}, "ground_state": {"method": "r²SCAN+rVV10", "program": "dft", "energy_above_hull_meV_per_atom": 2, "magnetic_order": "none"}, "notes_on_the_results": {"notes": ["The remaining notes are on the crystal's structure and ground state.", "The crystal's relaxation began in space group C2/m with 5 atoms in the primitive cell, and ended within 0.03 Å of the higher symmetry of space group P-3m1."]}, "run_times": {"this_property": ["r²SCAN+rVV10 single point with electric field gradients (5 atoms, 192 k-points): 32 s on 4 vCPUs (Intel Xeon)."]}}